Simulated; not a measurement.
{"property": "core-level binding energies and their shifts (XPS)", "surface": "bare Rh(111)", "species": "What this step leaves on the surface.", "step": "Dissociative adsorption, on bare Rh(111): AlMe₃ monomer dissociates at its bond to Me", "equation": "AlMe₃ → AlMe₂* + Me*", "notation": "A star marks what is bound to the surface. Me is methyl. AlMe₃ arrives as a monomer. Such compounds can form dimers or chains, and the energies leave out what it takes to part those.", "molecules": ["AlMe₃, trimethylaluminium (TMA)"], "structure_from": "r²SCAN+rVV10 in our DFT code relaxed it, after a search with a learned potential. In that functional the step's energy is -2.62 eV, where a negative one is downhill. That doesn't show that the step occurs, and the product may have lower forms.", "series": ["Core levels after a step on several surfaces: AlMe₃ monomer dissociates at its bond to Me, changing the surface", "Core levels after a step on bare Rh(111): MMe₃ dissociates at its bond to Me, changing the central atom M", "Core levels after a step on bare Rh(111): AlL₃ dissociates at its bond to L, changing the ligand L", "Core levels after a step on bare Rh(111): a precursor of Al dissociates at its bond to Me, changing the rest of the precursor", "Core levels after a step on bare Rh(111): AlMe₃ monomer loses one Me after another, the first as it arrives from the gas, changing the number of ligands already lost"], "slab": "The slab was cut from the bulk crystal, with 4 atomic layers. The lowest 2 are held at the bulk's places. Here its cell has 64 Rh, Al, 3 C and 9 H in all, on 0.99 nm², which makes 1.01 of the added species per nm².", "definition": "A binding energy is the energy that takes one electron out of that atom's core shell, with the other electrons relaxed and the nuclei held, as in the main line of an X-ray photoelectron spectrum (XPS). It counts from the Fermi level. For a shift from a gas, the clean face's work function is added. A shift is this line less the other, so that a positive one is a higher binding energy. Its initial-state part is the change in the depth of the shell's Kohn–Sham level without a hole, and its final-state part is the rest, which is negative where the hole is better screened. Satellites, multiplets and vibrations are left out.", "method": "Plane-wave PAW DFT in VASP 6.6.1, in r²SCAN, RPBE and PBEsol, all on that one structure, with a cutoff of 450 eV, real-space projectors, Gaussian smearing of 0.15 eV, a Γ-centred 3×3 mesh, and the Coulomb kernel cut off across the vacuum. The PAW files are Rh, Al_GW, C and H. Each energy is the difference of two self-consistent total energies, with and without the hole (ΔSCF). The hole is spherical and has no spin, and the rest of the core is frozen. The runs have no spin. The electron goes to the Fermi level. Our own classical correction, for a charge and its mirror image with the calculated dipole, takes out the repulsion of the hole's periodic images. Charges are Bader's, from critic2, and count the hole's own. They're only a rough guide to a shift, since a hole makes its atom's basin swell, and the border between two atoms of one element moves easily. So a species' gain of Bader electrons overstates what the hole draws from the slab, most of all where its atom is bonded to the surface. A bond here is a distance within about 0.4 Å of the sum of two covalent radii. For H that is 0.3 Å, so a line's fragment may be named without an H that bridges to the surface.", "scale": "The calculation gives only differences, so each functional is made to match one measured line of each element, which no shift depends on: Al 2p3/2 at 72.7 eV from the Fermi level in aluminium (as given by Preobrajenski et al., 2021); C 1s at 290.84 eV in CH4 gas (as given by Wang and Chong, 2025); Rh 3d5/2 at 307.2 eV from the Fermi level in rhodium (as given by the X-Ray Data Booklet).", "known_errors": "Our lab check was on faces of metals, clean and with atoms or small molecules. r²SCAN missed 19 measured shifts of the substrate's own top atoms by 0.07 eV on average, or 20% of their mean size (RPBE by 0.06 eV and PBEsol by 0.06 eV), and by 0.1 at most, and had the right sign in 15 of the 15 of 0.2 eV or more. It missed 34 binding energies by 0.20 eV on average, or 0.05% (RPBE by 0.26 eV and PBEsol by 0.27 eV), and by 0.7 at most. In a change of those from one species or surface to another it missed by 0.29 eV, or 23% of the changes' mean size. That met our own marks. It had no case like this one, with such a species on this sort of substrate, so these values' errors may be larger. The scale of Al is set in a metallic crystal, and carries over to other materials less well. On such scales r²SCAN's binding energies of gases were off from measurements by -0.1 to +0.1 eV for Sn, -1.2 to -0.3 eV for Ti, -1.1 to -0.3 eV for Cr, +0.3 to +0.4 eV for Fe and +0.2 to +0.9 eV for Co (at most 0.3%), and no other element was tested. A distance between such a line and another element's has that error too, and shifts between like compounds should be surer. On the molecules by which we chose the PAW files, r²SCAN's shifts differed on average from those of all-electron PySCF, whose whole core relaxes, by 0.15 eV for Al (6%; 6 molecules; 0.09 eV in the final-state part alone) and 0.05 eV for C (1%; 10 molecules; 0.03 eV in the final-state part alone). No all-electron calculation has tested the frozen core of Rh. In tests on Al, Cu or Ru, a line moved by 0.02 eV on average and 0.07 at most with the holes twice as far apart, at the same coverage (6 holes, in PBEsol); by 0.01 eV on average and 0.02 at most with a finer k-mesh (6 holes, in PBEsol); by 0.04 eV on average and 0.14 at most with a cutoff of 600 eV and exact projectors (6 holes, in r²SCAN). At the top of a tall species the holes' distance moved one by 0.11 eV. No thicker slab of a metal was tested. No shift of a surface species from a free molecule was checked against measurements, and such a one also has the error of the face's vacuum level. The lines are for this coverage, and include the field of the species in the other cells. In three PBEsol tests outside metals, a quarter of the coverage moved a line by 0.14 to 0.37 eV, or 14 to 27% of the species' change to the vacuum level. A line also depends on its structure: bonds 0.02 Å shorter moved one molecule's Hf 4f by 0.22 eV.", "substrate": {"about": "Its own lines are of a hole in a supercell of 64 atoms of the bulk crystal, at the slab's calculated lattice. The scales' crystals have lattices of their own, so even a pure metal's line can differ a little from the one that sets its scale.", "binding_energy_eV": {"Rh 3d5/2": {"r²SCAN": 307.22, "RPBE": 307.22, "PBEsol": 307.22}}, "clean_face's_work_function_eV": {"r²SCAN": 5.14, "RPBE": 4.97, "PBEsol": 5.29}, "work_function_with_the_species_in_r²SCAN_eV": 4.48}, "lines": [{"line": "Al 2p3/2", "atom": "Al1", "which_is": "Al in C2H6Al, bonded to 2 C, and to 3 Rh of the surface", "atoms_like_it_with_itself": 1, "bond_lengths_ang": {"C": [1.95, 2.29], "surface Rh": [2.4, 2.48, 2.48]}, "height_over_the_clean_face's_outermost_heavy_atom_ang": 2.0, "binding_energy_eV": {"r²SCAN": 72.55, "RPBE": 72.6, "PBEsol": 72.54}, "shifts": [{"from": "free AlMe3's Al bonded to 3 C", "eV": {"r²SCAN": -1.65, "RPBE": -1.71, "PBEsol": -1.49}, "initial-state_part_in_r²SCAN_eV": 1.54, "final-state_part_in_r²SCAN_eV": -3.19}], "in_r²SCAN": {"bader_charge_without_and_with_the_hole_e": [2.11, 1.44], "species'_gain_of_bader_electrons_with_the_hole": 1.45, "correction_for_the_hole's_images_already_included_eV": -0.01}}, {"line": "C 1s", "atom": "C2", "which_is": "C in CH3, bonded to 3 H, and to 2 Rh of the surface", "atoms_like_it_with_itself": 1, "bond_lengths_ang": {"H": [1.09, 1.1, 1.16], "surface Rh": [2.12, 2.35]}, "height_over_the_clean_face's_outermost_heavy_atom_ang": 1.9, "binding_energy_eV": {"r²SCAN": 283.85, "RPBE": 283.91, "PBEsol": 283.94}, "shifts": [{"from": "free AlMe3's C bonded to 3 H and Al", "eV": {"r²SCAN": -0.47, "RPBE": -0.57, "PBEsol": -0.31}, "initial-state_part_in_r²SCAN_eV": 2.85, "final-state_part_in_r²SCAN_eV": -3.32}], "in_r²SCAN": {"bader_charge_without_and_with_the_hole_e": [-0.27, -1.1], "species'_gain_of_bader_electrons_with_the_hole": 0.75, "correction_for_the_hole's_images_already_included_eV": -0.01}}, {"line": "C 1s", "atom": "C3", "which_is": "C in C2H6Al, bonded to 3 H and Al, and to Rh of the surface", "atoms_like_it_with_itself": 1, "bond_lengths_ang": {"H": [1.1, 1.1, 1.1], "Al": [2.29], "surface Rh": [2.16]}, "height_over_the_clean_face's_outermost_heavy_atom_ang": 2.3, "binding_energy_eV": {"r²SCAN": 283.58, "RPBE": 283.63, "PBEsol": 283.63}, "shifts": [{"from": "free AlMe3's C bonded to 3 H and Al", "eV": {"r²SCAN": -0.74, "RPBE": -0.84, "PBEsol": -0.62}, "initial-state_part_in_r²SCAN_eV": 2.31, "final-state_part_in_r²SCAN_eV": -3.05}], "in_r²SCAN": {"bader_charge_without_and_with_the_hole_e": [-0.43, -1.24], "species'_gain_of_bader_electrons_with_the_hole": 0.68, "correction_for_the_hole's_images_already_included_eV": -0.02}}, {"line": "C 1s", "atom": "C4", "which_is": "C in C2H6Al, bonded to 3 H and Al", "atoms_like_it_with_itself": 1, "bond_lengths_ang": {"H": [1.09, 1.09, 1.09], "Al": [1.95]}, "height_over_the_clean_face's_outermost_heavy_atom_ang": 3.8, "binding_energy_eV": {"r²SCAN": 283.44, "RPBE": 283.52, "PBEsol": 283.48}, "shifts": [{"from": "free AlMe3's C bonded to 3 H and Al", "eV": {"r²SCAN": -0.88, "RPBE": -0.95, "PBEsol": -0.78}, "initial-state_part_in_r²SCAN_eV": 1.02, "final-state_part_in_r²SCAN_eV": -1.9}], "in_r²SCAN": {"bader_charge_without_and_with_the_hole_e": [-0.72, -1.35], "species'_gain_of_bader_electrons_with_the_hole": 0.6, "correction_for_the_hole's_images_already_included_eV": -0.19}}, {"line": "Rh 3d5/2", "atom": "Rh5", "which_is": "surface Rh bonded to 9 Rh, and to C and Al of the species", "atoms_like_it_with_itself": 2, "bond_lengths_ang": {"Rh": "2.63 to 2.80", "species C": [2.12], "species Al": [2.48]}, "height_over_the_clean_face's_outermost_heavy_atom_ang": 0.2, "binding_energy_eV": {"r²SCAN": 307.18, "RPBE": 307.14, "PBEsol": 307.1}, "shifts": [{"from": "the substrate's own line", "eV": {"r²SCAN": -0.04, "RPBE": -0.08, "PBEsol": -0.12}, "initial-state_part_in_r²SCAN_eV": -0.31, "final-state_part_in_r²SCAN_eV": 0.27}], "in_r²SCAN": {"bader_charge_without_and_with_the_hole_e": [-0.26, -0.32], "correction_for_the_hole's_images_already_included_eV": 0.0}}, {"line": "Rh 3d5/2", "atom": "Rh6", "which_is": "surface Rh bonded to H and 9 Rh, and to C of the species", "atoms_like_it_with_itself": 1, "bond_lengths_ang": {"H": [1.85], "Rh": "2.63 to 2.74", "species C": [2.35]}, "height_over_the_clean_face's_outermost_heavy_atom_ang": 0.1, "binding_energy_eV": {"r²SCAN": 307.06, "RPBE": 307.04, "PBEsol": 307.04}, "shifts": [{"from": "the substrate's own line", "eV": {"r²SCAN": -0.16, "RPBE": -0.18, "PBEsol": -0.18}, "initial-state_part_in_r²SCAN_eV": -0.25, "final-state_part_in_r²SCAN_eV": 0.09}], "in_r²SCAN": {"bader_charge_without_and_with_the_hole_e": [0.03, -0.09], "correction_for_the_hole's_images_already_included_eV": 0.0}}, {"line": "Rh 3d5/2", "atom": "Rh7", "which_is": "surface Rh bonded to 9 Rh, and to Al of the species", "atoms_like_it_with_itself": 1, "bond_lengths_ang": {"Rh": "2.63 to 2.80", "species Al": [2.4]}, "height_over_the_clean_face's_outermost_heavy_atom_ang": 0.0, "binding_energy_eV": {"r²SCAN": 306.88, "RPBE": 306.85, "PBEsol": 306.83}, "shifts": [{"from": "the substrate's own line", "eV": {"r²SCAN": -0.34, "RPBE": -0.37, "PBEsol": -0.39}, "initial-state_part_in_r²SCAN_eV": -0.52, "final-state_part_in_r²SCAN_eV": 0.18}], "in_r²SCAN": {"bader_charge_without_and_with_the_hole_e": [-0.5, -0.53], "correction_for_the_hole's_images_already_included_eV": 0.0}}], "agreement_of_the_functionals": {"shifts_whose_sign_they_agree_on": 6, "shifts_whose_sign_they_disagree_on": 0, "other_shifts_within_0.1_eV_of_zero_in_one_or_more": 1, "their_mean_span": "0.15 eV, or 24% of the shifts' mean size"}, "clean_face's_top_atoms'_binding_energies_in_r²SCAN_eV": ["Rh bonded to 9 Rh, 0.0 Å deep: 306.79", "Rh bonded to 12 Rh, 2.2 Å deep: 307.41"], "structure": {"about": "In Å, with z along the outward normal. The atoms with lines are numbered, and the rest of the species and the slab's nearest atoms follow.", "cell_ang": [[10.714, 0.0, 0.0], [-5.357, 9.279, 0.0], [0.0, 0.0, 21.0]], "atoms": ["Al1 0.00 0.00 0.00", "C2 2.79 -0.69 -0.05", "C3 0.28 2.24 0.34", "C4 -0.16 -0.61 1.84", "Rh5 1.59 -0.64 -1.79", "Rh6 4.21 -0.61 -1.92", "Rh7 -1.21 -0.65 -1.97", "H 2.67 0.20 0.58", "H 3.95 -0.76 -0.09", "H 2.55 -1.58 0.54", "H -0.19 -1.70 1.87", "H -1.09 -0.24 2.29", "H 0.67 -0.27 2.48", "H 1.09 1.84 0.96", "H 0.52 3.31 0.25", "H -0.66 2.20 0.91", "Rh 0.18 1.74 -1.76", "Rh 6.88 -5.25 -1.98", "Rh -2.50 -2.94 -1.96", "Rh -3.84 -0.63 -1.96", "Rh -1.16 -2.17 -4.14", "Rh -2.51 0.15 -4.14", "Rh 0.18 0.15 -4.08", "Rh 5.51 0.14 -4.09", "Rh 2.85 -2.99 -1.99", "Rh 0.17 -2.95 -1.96", "Rh -2.52 1.69 -1.97", "Rh 5.54 1.71 -1.97", "Rh 5.54 -2.95 -1.98", "Rh 2.87 1.74 -1.98", "Rh 4.19 -2.17 -4.13", "Rh 2.84 0.15 -4.12", "Rh 1.51 -2.15 -4.11", "Rh 4.18 -5.26 -1.98"]}, "run_times": ["the ground state of a slab in VASP, in PBEsol and then RPBE and then r²SCAN (77 atoms): 1,196 s on 16 vCPUs (AMD EPYC).", "a core hole of a slab in VASP, in PBEsol and then RPBE and then r²SCAN, 7 runs (77 atoms): 1,275 to 3,293 s each on 16 vCPUs (AMD EPYC, Intel Xeon)."]}